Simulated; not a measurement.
{"formula": "Ba2PtF6", "space_group": "Cmce", "property": "band gap under pressure", "method": {"name": "r²SCAN, from cells of slightly less and more volume with the shape and atoms relaxed, at 0 K", "program": "dft", "known_error": "In our tests of r²SCAN on nine mostly stiff crystals without moments, the gap's dE/d ln V was on average 1.0 eV from the measured one and its dE/dP 7 meV per GPa, though a soft crystal's error per GPa can be many times that."}, "notes": ["The slopes leave out spin–orbit coupling, which can change them.", "The remaining notes are on the crystal's structure and ground state.", "In our tests on compounds of Rh, Ir, Pd, Pt or Au with oxygen or a halogen, the gap in r²SCAN was typically 30 to 50% narrower than HSE06's, which may itself be too wide.", "With spin–orbit coupling a gap in r²SCAN is usually too narrow, so it needn't be nearer the real one than the gap without."], "structure": {"cell": {"a": 16.943, "b": 6.256, "c": 6.25}, "sites": [["Ba", "8d", 0.3393, 0, 0], ["Pt", "4a", 0, 0, 0], ["F", "8e", 0.25, 0.2428, 0.25], ["F", "16g", 0.0852, 0.1538, 0.8458]], "relaxed_in": "r²SCAN", "starting_structure": "a guess, made by putting other elements into another crystal's structure, and relaxing or resizing it with learned potentials"}, "values": {"gap_slope_with_pressure_meV_per_GPa": 17.9, "gap_slope_with_log_volume_eV": -1.09, "least_direct_gap_slope_with_log_volume_eV": -1.09, "hydrostatic_bulk_modulus_GPa": 61.0}, "ground_state": {"method": "r²SCAN", "program": "dft", "energy_above_hull_meV_per_atom": 72, "band_gap_eV": 3.03, "band_gap_with_spin_orbit_eV": 2.74, "magnetic_order": "none"}, "notes_on_the_results": {"notes": ["With 2% less and more volume (steps of 0.02 in ln V), and the shape and atoms relaxed, the pressure changes by +1.29 and −1.15 GPa, which is a bulk modulus of 61.0 GPa. Each 1% of volume changes a by 0.28%, b by 0.36% and c by 0.36%.", "The r²SCAN gap changes by +23 meV when squeezed and by −21 meV when stretched, so dE/d ln V is −1.09 eV and dE/dP is 17.9 meV per GPa.", "The gap stays direct, so the least direct gap has nearly the same slope."]}, "run_times": {"this_property": ["r²SCAN relaxation in a fixed cell, 6 runs (18 atoms, 120 k-points): from 6 s (1 step) to 32 s (4 steps) on 16 vCPUs, summing to 1.9 min.", "r²SCAN single point with band energies, 3 runs (18 atoms, 36 k-points, bands at 53 k-points): 6 to 17 s each on 16 vCPUs, summing to 29 s.", "Together these used 37 vCPU-minutes."]}}